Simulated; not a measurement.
{"formula": "Li6CrI8", "space_group": "I4/mmm", "property": "magnetic ordering temperature, exchange couplings and magnons", "method": {"name": "r²SCAN+U+rVV10 (U = 1 eV on Cr) fit to collinear orders' energies, with a classical Monte Carlo", "program": "The DFT code and UppASD 6.0.2", "known_error": "On oxides and fluorides with a U it was mostly too low, and came within a quarter of the measured ordering temperature for 7 of 9 in our first test but only 1 of 11 in a second, where it gave 0.1 to 2 times the measured one, and it was far too high for a ferromagnetic iodide."}, "notes": ["The couplings are from the energies of collinear orders, with the relaxed crystal held. 6 runs were made, in cells of up to 30 atoms. The k-meshes have 24 to 36 points.", "The Curie–Weiss temperature is much rougher than an ordering temperature, and can have the wrong sign where couplings compete.", "A coupling's neighbours are the number of such pairs that an atom of its first site has, on average.", "With the same couplings, quantum spins S would have mean-field and Curie–Weiss temperatures (S + 1)/S times as large as these classical ones.", "With a U the couplings and magnons may still be too strong. Classical spins order too low, which can hide that in the temperature.", "The values leave out spin–orbit coupling.", "The remaining notes are on the crystal's structure and ground state.", "In our tests on five chlorides and bromides, the gap in r²SCAN with a U was up to 1.5 eV too narrow.", "r²SCAN+U+rVV10 can choose the wrong magnetic order, or give one to a crystal that really has none.", "With a U, an order of the d orbitals can distort a crystal far more than it really does."], "caution": "Some of these results are doubtful; see the notes after them.", "structure": {"cell": {"a": 8.337, "c": 12.077}, "sites": [["Li", "4c", 0, 0.5, 0], ["Li", "8f", 0.25, 0.25, 0.25], ["Cr", "2a", 0, 0, 0], ["I", "4d", 0, 0.5, 0.25], ["I", "4e", 0, 0, 0.2593], ["I", "8h", 0.2377, 0.2377, 0]], "relaxed_in": "r²SCAN+U+rVV10 (U = 1 eV on Cr)", "starting_structure": "a calculated one from the Open Quantum Materials Database"}, "values": {"curie_temperature_K": 19, "mean_field_temperature_K": 24, "curie_weiss_temperature_K": 24, "model_keeps_the_order": true, "magnon_bandwidth_meV": 6.8, "mean_spins_with_what_they_induce_μB": {"Cr": 4.0}, "chief_couplings": [{"pair": "Cr–Cr", "distance_Å": 8.34, "neighbours": 4, "J_meV": -0.12}, {"pair": "Cr–Cr", "distance_Å": 8.44, "neighbours": 8, "J_meV": 0.85}]}, "ground_state": {"method": "r²SCAN+U+rVV10", "program": "dft", "energy_above_hull_meV_per_atom": 7, "magnetic_order": "ferromagnetic"}, "notes_on_the_results": {"notes": ["They are fitted to E = −Σ J e·e over pairs of unit vectors, so a positive J favours parallel spins. There are 2 couplings, out to 8.4 Å, which take in those of longer bonds. The fit misses the energies by 0.05 meV per spin, where those energies span 6.8 meV per spin.", "All of one atom's couplings add up to: Cr +6.30 meV.", "In the model this order is stable against every small turn, so no spiral, canting or other order lies lower.", "The order's stiffness depends on distant couplings, which stand in for all longer ones, so the Monte Carlo's figure is rough.", "The magnons are from linear spin-wave theory without anisotropy, and the stiffness D of ħω = Dq² is 34 meV Å², the geometric mean of three principal values that run from 25 to 62. That is an exchange stiffness A of 0.13 pJ/m. But the long waves depend too much on distant couplings for that to be given as a value.", "The remaining notes are on the crystal's structure and ground state.", "The crystal's relaxation began in space group Fm-3m with 15 atoms in the primitive cell, and didn't keep that symmetry.", "The gap depends on the magnetic order: on the k-points of the final runs in r²SCAN+U+rVV10, an order with opposed spins at +2.9 meV per Cr has a gap about 0.3 eV wider than the given order's."]}, "run_times": {"this_property": ["r²SCAN+U+rVV10 single point, 6 runs (30 atoms, spin-polarised): from 14 s (36 k-points) to 54 s (24 k-points) on 16 vCPUs (Intel Xeon), summing to 3.0 min.", "UppASD, classical Heisenberg Monte Carlo temperature scan with the model's ground state and spin waves (1 spin and 6 couplings per cell, supercells of some thousands of spins): 20 s on 16 vCPUs (AMD EPYC).", "Together these used 54 vCPU-minutes."]}}